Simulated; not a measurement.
{"formula": "TiVRu2", "space_group": "P4/mmm", "property": "electric field gradients and quadrupole couplings", "method": {"name": "r²SCAN", "program": "dft", "known_error": "In our tests on 74 crystals, none a known magnet or with a U, 83 quadrupole couplings lay typically 10% from the measured ones, but small ones can be far off, and in four salts with nearly degenerate d orbitals Fe's Mössbauer splittings were mostly 1.6 to 3 times too large."}, "notes": ["The gradients are for atoms at rest. Vzz is the tensor's principal value of largest size. A coupling is the size of eQVzz/h, for the isotope's tabulated quadrupole moment Q (Stone, IAEA, INDC(NDS)-0833, 2021).", "The gradients are those of the magnetic state, whose order, uneven filling of the orbitals or slight distortion can give a site a gradient or an asymmetry that the structure's symmetry forbids. Where it makes a site's atoms differ, the largest is given. An NQR line leaves out the hyperfine field of that order, which would split it.", "The remaining notes are on the crystal's structure and ground state.", "r²SCAN can give a metal moments that are too large, or that the real one lacks, and can choose the wrong order."], "caution": "Some of these results are doubtful; see the notes after them.", "values": {"sites": {"Ti": {"Vzz_1e21_V_per_m2": 0.01}, "V": {"Vzz_1e21_V_per_m2": 0.88, "asymmetry": 0.0, "Vzz_axis": "along c", "isotope": "51V", "quadrupole_coupling_size_MHz": 1.11, "highest_NQR_line_MHz": 0.238}, "Ru": {"Vzz_1e21_V_per_m2": 2.01, "asymmetry": 0.14, "isotope": "101Ru", "quadrupole_coupling_size_MHz": 22.3, "highest_NQR_line_MHz": 6.68}}}, "structure": {"cell": {"a": 4.288, "c": 3.022}, "sites": [["Ti", "1a", 0, 0, 0], ["V", "1c", 0.5, 0.5, 0], ["Ru", "2e", 0, 0.5, 0.5]], "relaxed_in": "r²SCAN", "starting_structure": "a calculated one from the Alexandria database"}, "ground_state": {"method": "r²SCAN", "program": "dft", "energy_above_hull_meV_per_atom": 27, "magnetic_order": "ferromagnetic", "kind_of_order_is_decided_in_this_method": false}, "notes_on_the_results": {"notes": ["By Löwdin's projections, V's d orbitals hold 3.78 electrons, and dxy + dx²−y² − (dxz + dyz)/2 − dz² is +0.06, with z along the axis of Vzz. These counts move charge from anions to cations, so they compare only between sites with like neighbours, and to about 0.03 electron. A positive imbalance makes Vzz more positive, but uneven p orbitals, which aren't counted, often outweigh it.", "At Ti and Ru, a coarser mesh of k-points may change the gradient by up to a quarter, or by 0.04 × 10²¹ V/m² where it is small.", "At Ti the asymmetry comes out as 0.00, and 49Ti's coupling and highest NQR line as 0.049 and 0.01 MHz. Only Vzz is given as a value, and it shows only that the gradient is near zero, since in a metal so small a one may be mostly the k-mesh's noise.", "The remaining notes are on the crystal's structure and ground state.", "The magnetic order is undecided, since the lowest states are too close to rank with confidence."]}, "run_times": {"this_property": ["r²SCAN single point with electric field gradients, 2 runs (4 atoms, spin-polarised): 39 s (7,056 k-points) and 1.9 min (17,576 k-points) on 16 vCPUs (Intel Xeon).", "r²SCAN single point (4 atoms, 3,840 k-points, spin-polarised): 2.5 min on 4 vCPUs (Intel Xeon).", "Together these used 51 vCPU-minutes."]}}